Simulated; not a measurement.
{"material": "NiH", "space_group": "Fm-3m (225)", "method": "Plane-wave PAW DFT in our DFT code, on a perfect, fully ordered crystal, which may really be disordered, or stable only at another pressure or temperature. The main method, r²SCAN, relaxed it at 0 K within its space group, and searched its primitive cell for a lower electronic or magnetic state. Its Fermi surface is in r²SCAN, PBEsol, LAK (the meta-GGA of Lebeda, Aschebrock and Kümmel) and HSE06, all from that structure and any moments, with no further search. Spin–orbit coupling is left out unless it's named. The interpolated bands were cut into sheets at a row of energies, for a thermal mean at 295 K, and Chambers's formula was summed over the electrons' semiclassical orbits on them, without magnetic breakdown. Except in any section on phonons, the scattering isn't calculated. Every state is assumed to have either the same mean free path λ or the same relaxation time, whose size then cancels from the weak-field Hall coefficient.", "definitions": "The Hall tensor R is that of E = (R B) × J, and is negative for electrons. Its mean is a third of its trace. The Hall density is 1/|eR|, from that mean, and counts the carriers only for a single round pocket. ρλ is the resistivity times an equal path, and its mean is that of the mean conductivity. The Hall mobility is the size of the mean R over the mean resistivity, so in an anisotropic metal it mixes directions. It's left out where the anisotropy is extreme, or puts it above the mobility for every choice of axes. The ballistic conductance is per area of the named plane. x lies along a, y in the plane of a and b, and z at right angles to both.", "tests": "Our tests, as shares of a Hall tensor's largest component (or of 0.5e-10 m³/C, if that is more), for assumed scattering: in the main method, finer meshes and sheets moved about 4,000 metals' tensors at 0 K by a median 0.3%, about one in 100 by over 10%, and the worst by 56%. Our own sum over the triangles stands in for the orbits where the usual sheets failed, where ρλ differs over tenfold between directions, or where the tensors at 0 and 295 K lie very far apart. In PBEsol, VASP with BoltzTraP2 repeated 131 cells of up to 8 atoms within a median 2.5% for equal paths and 5% for equal times, though a tenth were over about 20% off, and the worst 73%. The finer settings moved the mean transverse magnetoresistance at 100 T nm by a median 0.3% of itself and up to 20%, where it's over 0.001%. HSE06's k-mesh is twice as coarse as the others', and neither it nor the phonons' meshes were tested.", "lab_check": "Our Hall coefficients missed their lab check, which was fixed beforehand for equal paths. In 15 nonmagnetic compounds at room temperature, two of them silicides and none an aluminide, the main method's differed from the measured ones by a median 59%, with one sign wrong, and 5 of 14 elements' signs were wrong too. For equal times the compounds' differed by 57%, with no sign wrong. With the phonons' own scattering they differed by 39%, with no sign wrong, in the 14 that gave a value. Most of the measurements are of films or were read off figures, and three doubtful ones were left out. Other studies of three of our worst misses, which we looked for only afterwards, differ from those used by up to tenfold and lie nearer to ours, so these figures may overstate our errors up to twofold.", "doubts": ["Some of these results are doubtful; see the notes after them."], "with_the_phonons'_scattering": {"method": "The linearised Boltzmann equation was solved at 295 K, at each functional's own 0 K lattice and without spin–orbit coupling, with harmonic phonons and their couplings from density-functional perturbation theory. It leaves out thermal expansion, anharmonicity, defects and all other scattering. The mean free path is ρλ over the resistivity, averaged over three axes.", "by_method": {"r²SCAN": {"Hall_coefficient_1e-10_m3_C": -0.135, "resistivity_uohm_cm": 4.74, "mean_free_path_nm": 14.7, "Hall_mobility_cm2_V_s": 2.8, "cell_lengths_A": [3.679, 3.679, 3.679]}, "PBEsol": {"Hall_coefficient_1e-10_m3_C": -0.159, "resistivity_uohm_cm": 4.01, "mean_free_path_nm": 17.2, "Hall_mobility_cm2_V_s": 4.0, "cell_lengths_A": [3.671, 3.671, 3.671]}, "RPBE": {"Hall_coefficient_1e-10_m3_C": -0.183, "resistivity_uohm_cm": 5.87, "mean_free_path_nm": 12.4, "Hall_mobility_cm2_V_s": 3.1, "cell_lengths_A": [3.754, 3.754, 3.754]}}, "the_resistivity's_lab_check": "This method missed its lab check. At room temperature the main method differed from the measured phonon-limited resistivities of 10 compounds by a factor of 1.6 on average (7 too low). Studies of one compound can differ by 70%. It differed from 16 less certain values, most of which include defects' resistance, by a factor of 1.9 on average (15 too low)."}, "Hall_coefficient_at_295_K_for_assumed_scattering_1e-10_m3_C": {"r²SCAN": {"equal_mean_free_paths": -0.233, "equal_relaxation_times": -0.827}, "PBEsol": {"equal_mean_free_paths": -0.246, "equal_relaxation_times": -0.806}, "LAK": {"equal_mean_free_paths": -0.226, "equal_relaxation_times": -0.848}, "HSE06": {"equal_mean_free_paths": -0.214, "equal_relaxation_times": -0.603}}, "its_mean_for_equal_paths": {"sign": "All 4 methods with a value have it negative, though they share that assumption.", "range_across_methods_1e-10_m3_C": 0.032, "as_percent_of_their_mean_size": 14.0}, "from_that_mean": {"r²SCAN": {"sign": "as of electrons", "Hall_density_1e22_per_cm3": 26.8, "Hall_density_per_atom": 1.67, "Hall_mobility_for_each_nm_of_path_cm2_V_s": 0.336}, "PBEsol": {"sign": "as of electrons", "Hall_density_1e22_per_cm3": 25.3, "Hall_density_per_atom": 1.58, "Hall_mobility_for_each_nm_of_path_cm2_V_s": 0.356}, "LAK": {"sign": "as of electrons", "Hall_density_1e22_per_cm3": 27.6, "Hall_density_per_atom": 1.72, "Hall_mobility_for_each_nm_of_path_cm2_V_s": 0.325}, "HSE06": {"sign": "as of electrons", "Hall_density_1e22_per_cm3": 29.1, "Hall_density_per_atom": 1.81, "Hall_mobility_for_each_nm_of_path_cm2_V_s": 0.302}}, "by_band_in_r²SCAN_for_equal_paths": {"about": "The bands near the Fermi level, upwards in energy, but for those with next to no part. Two that a screw axis sticks together on a face of the zone count as one.", "bands": [{"percent_of_the_conductivity": 100.0, "part_of_the_mean_Hall_coefficient_1e-10_m3_C": -0.233}]}, "magnetoresistance": {"about": "The rise of the resistivity in a field, in % and to no finer than 0.001, for equal paths. It depends only on the field times the path. A mean is over fields and currents along x, y and z. These values have no lab check.", "transverse_mean": {"r²SCAN": {"100 T nm": 0.052, "1000 T nm": 3.3}, "PBEsol": {"100 T nm": 0.06, "1000 T nm": 3.5}, "LAK": {"100 T nm": 0.05, "1000 T nm": 3.3}, "HSE06": {"100 T nm": 0.033, "1000 T nm": 2.6}}, "longitudinal_mean": {"r²SCAN": {"100 T nm": 0.085, "1000 T nm": 7.5}, "PBEsol": {"100 T nm": 0.087, "1000 T nm": 7.6}, "LAK": {"100 T nm": 0.085, "1000 T nm": 7.5}, "HSE06": {"100 T nm": 0.077, "1000 T nm": 7.0}}}, "Fermi_surface": {"r²SCAN": {"rho_lambda_1e-16_ohm_m2": 6.95, "mean_speed_1e5_m_s": 4.84, "ballistic_conductance_1e15_S_m2": {"(001)": 1.1, "(110)": 1.08, "(111)": 1.03}}, "PBEsol": {"rho_lambda_1e-16_ohm_m2": 6.93, "mean_speed_1e5_m_s": 4.7, "ballistic_conductance_1e15_S_m2": {"(001)": 1.1, "(110)": 1.08, "(111)": 1.03}}, "LAK": {"rho_lambda_1e-16_ohm_m2": 6.95, "mean_speed_1e5_m_s": 4.8, "ballistic_conductance_1e15_S_m2": {"(001)": 1.1, "(110)": 1.08, "(111)": 1.03}}, "HSE06": {"rho_lambda_1e-16_ohm_m2": 7.08, "mean_speed_1e5_m_s": 7.11, "ballistic_conductance_1e15_S_m2": {"(001)": 1.07, "(110)": 1.06, "(111)": 1.02}}}, "at_0_K": {"Hall_coefficient_1e-10_m3_C": {"r²SCAN": {"equal_mean_free_paths": -0.233, "equal_relaxation_times": -0.83}}, "largest_change_of_a_component_with_finer_meshes_and_sheets_in_r²SCAN": {"equal_mean_free_paths": {"1e-10_m3_C": 0.0, "percent_of_the_largest_component": 0.0}, "equal_relaxation_times": {"1e-10_m3_C": 0.0, "percent_of_the_largest_component": 0.1}}}, "copper_calculated_likewise": {"Hall_coefficient_at_295_K_1e-10_m3_C": {"with_the_phonons'_scattering": {"r²SCAN": -0.399, "PBEsol": -0.389, "RPBE": -0.477}, "equal_mean_free_paths": {"r²SCAN": -0.357, "PBEsol": -0.358, "LAK": -0.35, "HSE06": -0.375}, "equal_relaxation_times": {"r²SCAN": -0.452, "PBEsol": -0.453, "LAK": -0.444, "HSE06": -0.472}}, "transverse_magnetoresistance_at_100_T_nm_percent": {"r²SCAN": 0.027, "PBEsol": 0.027, "LAK": 0.027, "HSE06": 0.028}}, "structure_in_r²SCAN": {"conventional_cell": {"lengths_A": [3.6792, 3.6792, 3.6792], "angles_deg": [90.0, 90.0, 90.0]}, "primitive_vectors_A": [[0.0, 1.8396, 1.8396], [1.8396, 0.0, 1.8396], [1.8396, 1.8396, 0.0]], "fractional_sites": [["Ni", 0.0, 0.0, 0.0], ["H", 0.5, 0.5, 0.5]]}, "notes_on_the_results": {"doubts": ["In HSE06 the program warned of a possible lower state, with a gap or unpaired spins, though true metals can get that warning too. None was searched for."]}, "run_times": ["r²SCAN relaxation of the crystal, with a search for lower electronic states, in our DFT code (2 atoms): 16 s on 32 vCPUs (AMD EPYC).", "r²SCAN Fermi sheets at 295 K, with their orbits in a magnetic field, in our DFT code (2 atoms): 36 s on 16 vCPUs (Intel Xeon).", "r²SCAN Fermi sheets at 0 K, with their orbits in a magnetic field, in our DFT code, 2 runs (2 atoms): 6 to 15 s each on 16 vCPUs (AMD EPYC, Intel Xeon).", "PBEsol Fermi sheets at 295 K, with their orbits in a magnetic field, in our DFT code (2 atoms): 33 s on 16 vCPUs (Intel Xeon).", "LAK Fermi sheets at 295 K, with their orbits in a magnetic field, in our DFT code (2 atoms): 21 s on 16 vCPUs (Intel Xeon).", "HSE06 Fermi sheets at 295 K, with their orbits in a magnetic field, in our DFT code (2 atoms): 27 s on 16 vCPUs (Intel Xeon).", "r²SCAN phonons and their Hall coefficient, in our DFT code (2 atoms): 843 s on 32 vCPUs (Intel Xeon).", "PBEsol relaxation of the crystal, with a search for lower electronic states, in our DFT code (2 atoms): 37 s on 32 vCPUs (AMD EPYC).", "PBEsol phonons and their Hall coefficient, in our DFT code (2 atoms): 319 s on 32 vCPUs (AMD EPYC).", "RPBE relaxation of the crystal, with a search for lower electronic states, in our DFT code (2 atoms): 58 s on 32 vCPUs (Intel Xeon).", "RPBE phonons and their Hall coefficient, in our DFT code (2 atoms): 354 s on 32 vCPUs (AMD EPYC)."]}